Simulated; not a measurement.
{"formula": "Ca2Cu2Sn", "space_group": "C2/c", "property": "Bader charges", "method": {"name": "r²SCAN, with Bader's analysis of the density", "program": "our DFT code", "known_error": "In our tests on over 100 crystals, our DFT code's and VASP's mean charges of an element differed by 0.01 e in the median, and by about 0.3 e at most, in perchlorates, where our DFT code's match a calculation with all the electrons."}, "notes": ["A Bader charge is not an oxidation state: in a salt it's usually smaller, and in an alloy it also counts how the atoms share the space.", "Our own script averages the atoms' charges, and gives any maximum of the density on a bond between two like atoms of a non-metal or metalloid to those atoms.", "Electrons between the atoms, as in an electride, count as an atom's unless the density has a maximum there.", "The values leave out spin–orbit coupling."], "values": {"mean_charges_e": {"Ca": 1.34, "Cu": -0.75, "Sn": -1.18}, "mean_basin_volumes_Å3": {"Ca": 14.7, "Cu": 22.3, "Sn": 35.3}}, "structure": {"cell": {"a": 9.815, "b": 5.626, "c": 8.166, "beta": 104.07}, "sites": [["Ca", "8f", 0.1502, 0.1439, 0.1501], ["Cu", "8f", 0.1412, 0.3576, 0.4982], ["Sn", "4e", 0, 0.6527, 0.25]], "relaxed_in": "r²SCAN", "starting_structure": "a calculated one from the Alexandria database"}, "ground_state": {"method": "r²SCAN", "program": "our DFT code", "energy_above_hull_meV_per_atom": 69, "magnetic_order": "none"}, "run_times": {"this_property": ["Our DFT code, r²SCAN single point with Bader charges (10 atoms, 405 k-points): 16 s on 16 vCPUs (AMD EPYC)."]}}